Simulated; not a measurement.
{"formula": "HgSn2I4", "space_group": "R-3m", "property": "electric field gradients and quadrupole couplings", "method": {"name": "r²SCAN+rVV10", "program": "dft", "known_error": "These runs use's own PAW data, which differ from the ground state's."}, "notes": ["The gradients are for atoms at rest. Vzz is the tensor's principal value of largest size. A coupling is the size of eQVzz/h, for the isotope's tabulated quadrupole moment Q (Stone, IAEA, INDC(NDS)-0833, 2021). A site's number counts its element's sites in the structure's order.", "Spin–orbit coupling is left out, which can move the gradients at and beside Hg, Sn and I. In our tests it moved some heavy elements' by next to nothing, and Bi's in Bi₂Se₃ by over half.", "We haven't compared a gradient at Hg with measurement, so the known error doesn't cover it.", "The remaining notes are on the crystal's structure and ground state.", "The gap of a halide in r²SCAN+rVV10 is typically 25 to 35% too narrow, by our tests.", "With spin–orbit coupling a gap in r²SCAN+rVV10 is usually too narrow, so it needn't be nearer the real one than the gap without."], "values": {"sites": {"Hg": {"Vzz_1e21_V_per_m2": -2.1, "asymmetry": 0.0, "Vzz_axis": "along c", "isotope": "201Hg", "quadrupole_coupling_size_MHz": 19.6, "highest_NQR_line_MHz": 9.81}, "Sn": {"Vzz_1e21_V_per_m2": 0.71, "asymmetry": 0.0}, "I1": {"Vzz_1e21_V_per_m2": 3.25, "asymmetry": 0.0, "isotope": "127I", "quadrupole_coupling_size_MHz": 54.0, "highest_NQR_line_MHz": 16.2}, "I2": {"Vzz_1e21_V_per_m2": 4.13, "asymmetry": 0.0, "isotope": "127I", "quadrupole_coupling_size_MHz": 68.8, "highest_NQR_line_MHz": 20.6}}}, "structure": {"cell": {"a": 4.444, "c": 49.647}, "sites": [["Hg", "3a", 0, 0, 0], ["Sn", "6c", 0, 0, 0.4288], ["I", "6c", 0, 0, 0.1333], ["I", "6c", 0, 0, 0.2757]], "relaxed_in": "r²SCAN+rVV10", "starting_structure": "a calculated one from the Alexandria database"}, "ground_state": {"method": "r²SCAN+rVV10", "program": "dft", "energy_above_hull_meV_per_atom": 55, "magnetic_order": "none"}, "run_times": {"this_property": ["r²SCAN+rVV10 single point with electric field gradients (7 atoms, 169 k-points): 18 s on 4 vCPUs (Intel Xeon)."]}}